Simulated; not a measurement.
{"formula": "C30H22Co2N4O10", "space_group": "P-1", "property": "band gap and magnetic moments under pressure", "method": {"name": "r²SCAN+rVV10, from cells of slightly less and more volume with the shape and atoms relaxed, at 0 K", "program": "dft", "known_error": "In our tests of r²SCAN on nine mostly stiff crystals without moments, the gap's dE/d ln V was on average 1.0 eV from the measured one and its dE/dP 7 meV per GPa, though a soft crystal's error per GPa can be many times that, and those tests say nothing of a magnet's slopes."}, "notes": ["Its molecules, chains or layers are only weakly bound to one another, so the modulus, and any slope per GPa, is rough.", "The remaining notes are on the crystal's structure and ground state.", "Without a U, the gap in r²SCAN+rVV10 of a compound with moments on an open d shell can be several times too narrow.", "r²SCAN+rVV10 can choose the wrong magnetic order, or give one to a crystal that really has none."], "caution": "Some of these results are doubtful; see the notes after them.", "structure": {"cell": {"a": 7.986, "b": 9.101, "c": 9.888, "alpha": 112.6, "beta": 101.67, "gamma": 104.07}, "sites": [["N", "2i", 0.0655, 0.3327, 0.2206], ["N", "2i", 0.3078, 0.6489, 0.1438], ["H", "2i", 0.0346, 0.5369, 0.3847], ["H", "2i", 0.1264, 0.1342, 0.0757], ["H", "2i", 0.1538, 0.7939, 0.4752], ["H", "2i", 0.2522, 0.5539, 0.6071], ["H", "2i", 0.3429, 0.1255, 0.2839], ["H", "2i", 0.3436, 0.8487, 0.8735], ["H", "2i", 0.2994, 0.8726, 0.2996], ["H", "2i", 0.3444, 0.4275, 0.0098], ["H", "2i", 0.4355, 0.5686, 0.7811], ["H", "2i", 0.4718, 0.8264, 0.0128], ["H", "2i", 0.4962, 0.1136, 0.4711], ["Co", "2i", 0.121, 0.6543, 0.9541], ["C", "2i", 0.0351, 0.1311, 0.6484], ["C", "2i", 0.0471, 0.2694, 0.7987], ["C", "2i", 0.0833, 0.8829, 0.4841], ["C", "2i", 0.1047, 0.447, 0.368], ["C", "2i", 0.1216, 0.0119, 0.632], ["C", "2i", 0.1529, 0.2207, 0.1959], ["C", "2i", 0.2269, 0.4542, 0.4929], ["C", "2i", 0.2641, 0.0208, 0.7635], ["C", "2i", 0.2758, 0.2178, 0.3151], ["C", "2i", 0.315, 0.3358, 0.4693], ["C", "2i", 0.3595, 0.7758, 0.2877], ["C", "2i", 0.3848, 0.5304, 0.1254], ["C", "2i", 0.4426, 0.3395, 0.6023], ["C", "2i", 0.4905, 0.4673, 0.7535], ["C", "2i", 0.4781, 0.7848, 0.4158], ["O", "2i", 0.0137, 0.773, 0.1084], ["O", "2i", 0.1001, 0.4193, 0.8145], ["O", "2i", 0.3127, 0.8929, 0.7351], ["O", "2i", 0.3282, 0.1552, 0.8897], ["O", "2i", 0.3435, 0.8042, 0.9524]], "relaxed_in": "r²SCAN+rVV10", "starting_structure": "a measured one from the Crystallography Open Database"}, "values": {"gap_slope_with_pressure_meV_per_GPa": -48.8, "gap_slope_with_log_volume_eV": 1.01, "least_direct_gap_slope_with_log_volume_eV": 0.99, "log_moment_slope_with_log_volume": 0.0, "hydrostatic_bulk_modulus_GPa": 20.6}, "ground_state": {"method": "r²SCAN+rVV10", "program": "dft", "energy_above_hull_meV_per_atom": 193, "band_gap_eV": 1.39, "magnetic_order": "ferromagnetic", "kind_of_order_is_decided_in_this_method": false}, "notes_on_the_results": {"notes": ["With 2% less and more volume (steps of 0.02 in ln V), and the shape and atoms relaxed, in the same magnetic order, the pressure changes by +0.46 and −0.37 GPa, which is a bulk modulus of 20.6 GPa. Each 1% of volume changes a by 0.29%, b by 0.48% and c by 0.37%, and the angles too.", "The r²SCAN+rVV10 gap changes by −21 meV when squeezed and by +20 meV when stretched, so dE/d ln V is 1.01 eV and dE/dP is −48.8 meV per GPa.", "The least direct gap changes by −20 meV when squeezed and by +19 meV when stretched, so its dE/d ln V is 0.99 eV and its dE/dP is −48.0 meV per GPa.", "The integral of the spin density's size, which is 0.09 μB per atom, changes by −0.01% when squeezed and by 0.00% when stretched, so d ln m/d ln V is 0.00. The net moment doesn't change.", "A slope of under 1 eV in the volume is within the method's error, so even its sign is unsure.", "The remaining notes are on the crystal's structure and ground state.", "Its volume ends 5% smaller than in the measured structure from which it began. The calculation leaves out thermal and zero-point expansion.", "The magnetic order is undecided, since the lowest states are too close to rank with confidence.", "The gap depends on the order: in r²SCAN+rVV10 and on the same k-points, another state, with opposed spins and no net moment, has a gap that is 0.06 eV wider."]}, "run_times": {"this_property": ["r²SCAN+rVV10 relaxation in a fixed cell, 11 runs (68 atoms, 80 k-points, spin-polarised): from 1.9 min (2 steps) to 9.0 min (9 steps) on 16 vCPUs, summing to 61 min.", "r²SCAN+rVV10 single point with band energies, 3 runs (68 atoms, 80 k-points, bands at 65 k-points, spin-polarised): 1.9 to 2.5 min each on 16 vCPUs (Intel Xeon), summing to 6.7 min.", "Together these used 18 vCPU-hours."]}}